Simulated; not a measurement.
{"formula": "Hf4CoAu", "space_group": "P4/mmm", "property": "Bader charges", "method": {"name": "r²SCAN, with Bader's analysis of the density", "program": "our DFT code", "known_error": "In our tests on over 100 crystals, our DFT code's and VASP's mean charges of an element differed by 0.01 e in the median, and by about 0.3 e at most, in perchlorates, where our DFT code's match a calculation with all the electrons."}, "notes": ["Sites are numbered by element in the order of the structure's list, and are given only where an element's atoms differ by 0.05 e or more.", "A Bader charge is not an oxidation state: in a salt it's usually smaller, and in an alloy it also counts how the atoms share the space.", "Our own script averages the atoms' charges, and gives any maximum of the density on a bond between two like atoms of a non-metal or metalloid to those atoms.", "Electrons between the atoms, as in an electride, count as an atom's unless the density has a maximum there.", "The values leave out spin–orbit coupling.", "The remaining notes are on the crystal's structure and ground state.", "r²SCAN puts the magnetic metals Cr, Fe and Co too low in energy beside many of their compounds, so one that has been made can seem unstable, most of all where that element is among its competing phases.", "r²SCAN can give a metal moments that are too large, or that the real one lacks, and can choose the wrong order."], "caution": "The crystal's structure or ground state is in some doubt; see the notes after the results.", "structure": {"cell": {"a": 3.19, "c": 11.225}, "sites": [["Hf", "2g", 0, 0, 0.3281], ["Hf", "2h", 0.5, 0.5, 0.1422], ["Co", "1a", 0, 0, 0], ["Au", "1d", 0.5, 0.5, 0.5]], "relaxed_in": "r²SCAN", "starting_structure": "a guess, made by putting other elements into a structure that a learned potential had relaxed, and scaling its cell"}, "values": {"mean_charges_e": {"Hf": 0.7, "Co": -1.37, "Au": -1.43}, "charges_of_unlike_sites_e": {"Hf1": 0.52, "Hf2": 0.88}, "mean_basin_volumes_Å3": {"Hf": 17.8, "Co": 18.6, "Au": 24.3}}, "ground_state": {"method": "r²SCAN", "program": "our DFT code", "energy_above_hull_meV_per_atom": 24, "magnetic_order": "antiferromagnetic", "kind_of_order_is_decided_in_this_method": false}, "notes_on_the_results": {"notes": ["The remaining notes are on the crystal's structure and ground state.", "The magnetic order is undecided, since the lowest states are too close to rank with confidence."]}, "run_times": {"this_property": ["Our DFT code, r²SCAN single point with Bader charges (12 atoms, 484 k-points, spin-polarised): 47 s on 16 vCPUs (AMD EPYC)."]}}